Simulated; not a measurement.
{"formula": "MgCrO4", "space_group": "C2/m", "property": "electronic permittivity and Born charges", "method": {"name": "HSE06 perturbation theory, with the ions held, on the structure from r²SCAN", "program": "dft", "known_error": "In our tests of HSE06 on 19 crystals without moments, the electronic permittivity was typically 2% from the measured one, and at worst 35% too low."}, "notes": ["The indices and the reflectance, at normal incidence, hold well below the gap and above the vibrations, and the polarisability is by Clausius and Mossotti's relation. A single permittivity is a mean over directions, and the single index and the reflectance follow from the mean electronic permittivity. The principal indices are listed lowest first, and the birefringence is their spread.", "Tensors have x along a and y in the plane of a and b, and a Born tensor is that of the atom at its site's listed position, with a row for each direction of the field. An element's sites are numbered in the structure's order.", "The structure's stability wasn't tested in HSE06.", "The remaining notes are on the crystal's structure and ground state.", "A real form can lie above another if it is made at high pressure or temperature. DFT can also misrank two forms, as r²SCAN puts rutile above anatase, and hcp Co above bcc.", "In a chromate or an alkali metal's vanadate, the gap in r²SCAN can be too wide, as four were by 15 to 23% in our tests."], "structure": {"cell": {"a": 9.92, "b": 9.125, "c": 6.743, "beta": 103.89}, "sites": [["Mg", "4g", 0, 0.1806, 0], ["Mg", "4i", 0.2043, 0, 0.3641], ["Cr", "4h", 0, 0.2551, 0.5], ["Cr", "4i", 0.2754, 0, 0.9108], ["O", "4i", 0.143, 0, 0.0373], ["O", "4i", 0.2135, 0, 0.6667], ["O", "8j", 0.0441, 0.1556, 0.3167], ["O", "8j", 0.133, 0.3533, 0.6038], ["O", "8j", 0.136, 0.3524, 0.0233]], "relaxed_in": "r²SCAN", "starting_structure": "a calculated one from the Materials Project"}, "values": {"electronic_permittivity": 3.24, "refractive_index": 1.8, "principal_refractive_indices": [1.783, 1.787, 1.828], "birefringence": 0.045, "reflectance_below_the_gap": 0.082, "electronic_polarisability_Å3_per_formula_unit": 7.55, "electronic_permittivity_tensor": [[3.28, 0, -0.07], [0, 3.18, 0], [-0.07, 0, 3.25]], "born_charges_e": [{"site": "Mg1", "mean": 2.79, "tensor": [[2.78, 0, -0.26], [0, 2.78, 0], [-0.01, 0, 2.81]]}, {"site": "Mg2", "mean": 2.82, "tensor": [[2.97, 0, -0.12], [0, 2.79, 0], [-0.24, 0, 2.7]]}, {"site": "Cr1", "mean": 3.17, "tensor": [[3.33, 0, -0.3], [0, 3.07, 0], [-0.01, 0, 3.11]]}, {"site": "Cr2", "mean": 3.21, "tensor": [[3.23, 0, -0.05], [0, 3.03, 0], [-0.15, 0, 3.36]]}, {"site": "O1", "mean": -2.02, "tensor": [[-2.89, 0, 1.01], [0, -1.3, 0], [1.0, 0, -1.87]]}, {"site": "O2", "mean": -1.38, "tensor": [[-0.68, 0, -0.29], [0, -0.6, 0], [-0.23, 0, -2.85]]}, {"site": "O3", "mean": -1.71, "tensor": [[-1.48, 0.67, 0.83], [0.63, -1.55, -0.74], [0.54, -0.67, -2.1]]}, {"site": "O4", "mean": -1.28, "tensor": [[-1.68, -0.84, -0.57], [-0.95, -1.33, -0.49], [-0.48, -0.32, -0.83]]}, {"site": "O5", "mean": -1.31, "tensor": [[-1.21, -1.01, -0.26], [-0.78, -2.01, -0.47], [-0.24, -0.46, -0.71]]}]}, "ground_state": {"method": "r²SCAN", "program": "dft", "energy_above_hull_meV_per_atom": 14, "magnetic_order": "none"}, "notes_on_the_results": {"notes": ["The remaining notes are on the crystal's structure and ground state.", "The crystal lies 14 meV per atom above another structure of this formula, one from the Materials Project in space group Cmcm."]}, "run_times": {"this_property": ["HSE06 single point (24 atoms, 18 k-points): 20 s on 16 vCPUs (AMD EPYC).", "HSE06 DFPT permittivity and Born charges with their ground state (24 atoms, 18 k-points, further k-points of its own for the field's response): 1.7 min on 16 vCPUs (AMD EPYC).", "Together these used 33 vCPU-minutes."]}}